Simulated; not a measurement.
{"formula": "K2SeBr2F4", "space_group": "I4/mmm", "property": "effective masses", "method": {"name": "r²SCAN without spin–orbit coupling or phonons, as the bare bands' conductivity masses, averaged over each edge's carriers at 300 K", "program": "The DFT code and BoltzTraP2 26.3.1", "known_error": "In our tests against HSE06 with spin–orbit coupling, r²SCAN's mean masses were 8% off for the electrons of 12 semiconductors and 13% off for the holes of nine, which were mostly too light."}, "notes": ["A carrier's mass is the harmonic mean over directions.", "The distance to the next band is the least at one k-point, among the states within 0.1 eV of the edge.", "Coordinates of k are in the reciprocal axes of the conventional cell.", "The remaining notes are on the crystal's structure and ground state.", "The gap of a halide in r²SCAN is typically 25 to 35% too narrow, by our tests."], "structure": {"cell": {"a": 6.703, "c": 8.699}, "sites": [["K", "4d", 0, 0.5, 0.25], ["Se", "2a", 0, 0, 0], ["Br", "4e", 0, 0, 0.2988], ["F", "8h", 0.2036, 0.2036, 0]], "relaxed_in": "r²SCAN", "starting_structure": "a calculated one from the Alexandria database"}, "values": {"electron_mass_mₑ": 0.47, "electron_masses_by_direction_mₑ": {"in the ab plane": 23, "along c": 0.16}, "electron_density_of_states_mass_mₑ": 5.3, "effective_density_of_conduction_states_at_300_K_per_cm3": 3.1e+20, "conduction_bottom_at": "zone-boundary point k = (0.5, 0, 0.5)", "distance_to_the_next_conduction_band_eV": 2.24, "hole_mass_mₑ": 0.66, "hole_masses_by_direction_mₑ": {"in the ab plane": 19, "along c": 0.23}, "hole_density_of_states_mass_mₑ": 6.4, "effective_density_of_valence_states_at_300_K_per_cm3": 4.1e+20, "valence_top_at": "near k = (0, 0, 0.57)", "distance_to_the_next_valence_band_eV": 1.26}, "ground_state": {"method": "r²SCAN", "program": "dft", "energy_above_hull_meV_per_atom": 86, "magnetic_order": "none"}, "run_times": {"this_property": ["r²SCAN single point with band energies (9 atoms, 75 k-points, bands at 40 k-points): 12 s on 4 vCPUs (Intel Xeon).", "r²SCAN single point with band energies, 5 runs (9 atoms, 75 k-points): from 9 s (bands at 268 k-points) to 15 s (bands at 152 k-points) on 16 vCPUs (Intel Xeon), summing to 57 s.", "BoltzTraP2, band interpolation and Boltzmann transport (9 atoms, 2 bands, 695 irreducible k-points): 19 s on 4 vCPUs (AMD EPYC).", "Together these used 17 vCPU-minutes."]}}